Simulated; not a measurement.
{"step": "CH3CH2CH2* → CH3CHCH2* + H*", "face": "RuAl(100)", "about": "Part of a network of reactions for the thermal atomic layer deposition of RuAl on itself. The slab was cut from the crystal at rev-vdW-DF2's lattice (a = 2.993 Å), and is 8.8 Å thick, with its lowest 57% of atoms held and Al outermost. In rev-vdW-DF2 it had the lowest surface energy of 8 endings of 5 low-index faces that aren't polar, each in its smallest cell, at chemical potentials midway between those of the film's equilibria with its two neighbouring solids. In rev-vdW-DF2's tests of this slab with Cl, CO and an adatom, a finer k-mesh than the energies' moved an energy of adsorption by up to 0.02 eV (0.9%), a wider cell (where the site was the same) by 0.02 eV (0.9%), and more held layers by 0.02 eV (1.2%), where the percentages are of those energies' mean size.", "method": "Plane-wave PAW DFT in our DFT code. rev-vdW-DF2 made the structures and vibrations, from starts that learned potentials proposed, and r²SCAN+rVV10, optB88-vdW and RPBE are single points on those structures. optB88-vdW is close kin to rev-vdW-DF2, so their agreement shows little, and RPBE has no dispersion, so it binds large fragments too weakly. A star marks what is adsorbed. Each fragment is alone in its cell on a clean face, where a film that grows is crowded and rough. Energies are electronic, with no zero-point energy unless they say so. The slab is Al48Ru36, with its lowest 48 atoms held, in a cell of 1.07 nm² by 27.5 Å, with a dipole correction. Its k-mesh is 2×2 shifted for structures and 3×3 for energies, which are extrapolated from a Gaussian smearing of 0.2 eV. Each energy had a search for lower electronic states. rev-vdW-DF2's also tested for a magnet, and the other methods have spin only where it found one. Wavenumbers are with the slab held still, so by the reduced mass the stretch of a bond to one of its atoms is too low, by up to about half where that atom is much the lighter. Reactants and products are each at their lowest found, and apart, from runs that aren't among those timed here. Atoms count as bonded within 1.22 times the sum of their covalent radii plus 0.1 Å, and hollows of different stacking aren't told apart.", "search": "The learned potential PET-MAD began 18 scans and 40 guesses with the bonds half made, and refined the lowest, which it also tried at 24 other places. Another learned potential climbed from 32 copies of the lowest tops. DFT tried 2 of the lowest paths, and a lower one may exist. Moves between sites and conformers are taken to be faster than the step. One calculator jumped between all these structures, which is the likely cause of any warning on its trajectory's energy.", "known_errors": ["Against 15 barriers of small molecules on Ru, Rh, Ir and NiAl, derived from measurements (three are those of functionals that match molecular beams, one of them RPBE), the mean absolute error was 0.41 eV (46% of the mean size) in rev-vdW-DF2, 0.50 (55%) in r²SCAN+rVV10, 0.35 (39%) in optB88-vdW and 0.16 (18%) in RPBE. On average rev-vdW-DF2 put the 7 from the gas 0.56 eV (77%) too low, the 5 splittings on the surface 0.29 eV (31%) too low and the 3 recombinations 0.28 eV (22%) too high. In rev-vdW-DF2, 29 differences between them of over 0.2 eV (0.87 on average) were 58% off, and 86% had the right sign. So rev-vdW-DF2 missed our pass mark (0.2 eV and 25%, with differences under 50% off and 85% right in sign). RPBE met it. Trends between faces are barely tested. No measured case had a halogen, a precursor or a large ligand, or was on Mo or a silicide.", "A random 162 steps were searched again on PET-MAD alone, about three times as hard and from another seed. In rev-vdW-DF2 its top was over 0.1 eV lower (about 14% of a typical barrier) in 24, and that much higher in 11. Only 10 of the lower ones were converged saddles that lead to the products, and those were at most 0.5 eV lower.", "As a test of the program alone, VASP made r²SCAN+rVV10 single points on the same structures for 1099 steps of smaller fragments without spin. Its barriers differed from our DFT code's by a mean 0.004 eV (0.6% of their mean size), and by at most 0.03."], "outcome": "The top is a saddle that was converged on DFT's forces, with a negative curvature along its mode. DFT relaxations from its two sides gave the structures before and after it. Those could stop at 0.05 eV/Å, so either may be a shelf and no true minimum.", "top_above_the_reactants_eV": {"rev-vdW-DF2": 1.04, "r²SCAN+rVV10": 1.13, "optB88-vdW": 1.03, "RPBE": 1.17, "range": "0.14 eV, 13% of their mean size (0.10 eV without RPBE)"}, "reaction_energy_eV": {"rev-vdW-DF2": 0.46, "r²SCAN+rVV10": 0.73, "optB88-vdW": 0.37, "RPBE": 0.6, "range": "0.36 eV, 67% of their mean size (0.36 eV without RPBE)", "signs": "agree"}, "rates": {"about": "By transition-state theory, at kT/h over the highest in free energy of the top and the two sides, with no tunnelling, diffusion or count of equivalent paths. Where two fragments meet, a constant is per site, and is to be multiplied by both coverages. The adsorbate's atoms vibrate harmonically on a rigid slab, with imaginary modes and those under 50 cm⁻¹ raised to that, which understates the entropy of what is loosely bound.", "°C": [200, 300, 400], "forward": {"rev-vdW-DF2_zero_point_change_to_the_top_eV": -0.14, "rev-vdW-DF2_prefactor_over_the_top_at_300_°C_per_s": "4.8e+12", "log10_rate_constant_per_s": {"rev-vdW-DF2": [3.0, 4.8, 6.0], "r²SCAN+rVV10": [2.1, 4.0, 5.3], "optB88-vdW": [3.2, 4.9, 6.1], "RPBE": [1.7, 3.7, 5.1], "range": [1.5, 1.2, 1.0], "range_without_RPBE": [1.1, 0.9, 0.8]}}, "backward": {"rev-vdW-DF2_zero_point_change_to_the_top_eV": 0.02, "rev-vdW-DF2_prefactor_over_the_top_at_300_°C_per_s": "2.2e+13", "log10_rate_constant_per_s": {"rev-vdW-DF2": [6.8, 8.0, 8.9], "r²SCAN+rVV10": [8.8, 9.6, 10.2], "optB88-vdW": [6.1, 7.4, 8.3], "RPBE": [6.9, 8.1, 8.9], "range": [2.7, 2.2, 1.9], "range_without_RPBE": [2.7, 2.2, 1.9]}}}, "in_rev-vdW-DF2": {"apart": {"CH3CH2CH2*": "C to 1 Al", "CH3CHCH2*": "C to 1 Al (×2)", "H*": "H to 1 Al"}, "along_the_path": {"before": {"eV_against_the_top_on_the_structures_mesh": -1.02, "parting_C4–H6_Å": 1.13, "bonded": "C to 1 Al"}, "top": {"eV_against_the_top_on_the_structures_mesh": 0.0, "parting_C4–H6_Å": 2.02, "bonded": "C to 1 Al; H to 1 Al"}, "after": {"eV_against_the_top_on_the_structures_mesh": -0.18, "parting_C4–H6_Å": 2.96, "bonded": "H to 1 Al"}}, "at_the_top": {"bonds_to_the_slab_Å": {"C1–Al(s)": [2.33], "H6–Al(s)": [1.65]}, "own_bonds_Å": {"C1–C4": 1.38, "C4–C7": 1.49}, "bader_charge_e": -0.88, "bader_charges_e": {"C1": -0.36, "C4": 0.01, "C7": 0.03}, "work_function_eV": {"clean": 3.36, "with_it": 3.21}, "largest_move_of_a_slab_atom_Å": 0.21, "wavenumbers_cm-1": "243i 59 82 114 130 169 332 366 412 593 670 792 884 930 933 999 1149 1240 1335 1377 1413 1427 1493 1619 2903 2946 2992 3030 3073 3093", "structure_Å": "C1 0.00 0.00 2.48; H2 -1.08 0.15 2.53; H3 0.33 -1.04 2.42; C4 0.84 0.91 3.09; H5 0.41 1.84 3.48; H6 1.55 2.32 1.84; C7 2.23 0.56 3.51; H8 2.72 -0.04 2.73; H9 2.20 -0.06 4.42; H10 2.84 1.45 3.71; Al(s) 0.03 0.05 0.15; Al(s) 1.68 2.52 0.21"}}, "run_times": ["a search for a fragment's poses with the learned potential PET-MAD (94 atoms): 366 s on 16 vCPUs (AMD EPYC).", "a search for a step's saddles with the learned potential PET-MAD (94 atoms): 1,374 s on 16 vCPUs (AMD EPYC).", "rev-vdW-DF2 search for a saddle and its ends in our DFT code, with the learned potential PET-MAD choosing the steps (94 atoms): 687 s on 16 vCPUs (AMD EPYC).", "rev-vdW-DF2 relaxation of a slab in our DFT code (84 atoms): 28 s on 16 vCPUs (AMD EPYC).", "rev-vdW-DF2 single point on a slab in our DFT code, with a search for lower electronic states, 3 runs (84 to 94 atoms): 16 to 316 s each on 16 vCPUs (AMD EPYC).", "r²SCAN+rVV10 single point on a slab in our DFT code, with a search for lower electronic states, 2 runs (84 to 94 atoms): 105 to 238 s each on 16 vCPUs (AMD EPYC).", "optB88-vdW single point on a slab in our DFT code, with a search for lower electronic states, 2 runs (84 to 94 atoms): 30 to 61 s each on 16 vCPUs (AMD EPYC).", "RPBE single point on a slab in our DFT code, with a search for lower electronic states, 2 runs (84 to 94 atoms): 25 to 47 s each on 16 vCPUs (AMD EPYC).", "searches for saddles and their ends with a learned potential, and not DFT (94 atoms): 13 s on one shared H100.", "rev-vdW-DF2 force constants of an adsorbate by finite differences in our DFT code, 2 runs (94 atoms): 388 to 512 s each on 16 vCPUs (AMD EPYC)."]}